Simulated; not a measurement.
{"formula": "URu2Zn20", "space_group": "Fd-3m", "property": "orbital make-up of the electronic states", "method": {"name": "r²SCAN, with Löwdin's projections of the states", "program": "our DFT code", "known_error": "In our tests on 61 crystals, our DFT code and VASP agreed within 0.05 eV on a centre and 1 point on a share nine times in ten, but another choice of orbitals often changes a share by 10 to 60% of itself, and typically moves a centre by 0.1 eV, or by 0.3 for an early metal's d and 0.7 for a metal's p."}, "notes": ["Our DFT code projects the states on free atoms' orbitals, made orthogonal by Löwdin's method, and our own script averages over energy, so counts and shares are approximate.", "A shell's centre is the mean energy of the middle 80% of its filled states, over all its element's atoms, and its marks are the means around their 10% and 90% points. Its count includes its share of the bonds, so a formally empty shell has one too.", "In our tests against measurement (in arXiv:1505.05245 and arXiv:2007.11150), r²SCAN put the d states of Zn and Cd 1.6 to 3.2 eV too high.", "Energies are from the Fermi level, and states are counted down to −12 eV, or −17 for U 6d and Zn 3d. A shell may have gaps between its marks, so its centre is a mean and needn't be a level. Weight in a distant band can pull a mark far out, and the centre too.", "In reality the 5f states of U are much changed by spin–orbit coupling and by correlation, which are left out, so their figures are only a rough guide.", "Densities of states are of both spins, and are converged to about 5%, except beside narrow peaks and in dips. Those at the Fermi level are averaged over about 0.1 eV, so beside a steep edge they take in its tail.", "The d shell of U is wide enough to take in part of the neighbours' states, so its weight in the filled states and at the Fermi level can be too high.", "The remaining notes are on the crystal's structure and ground state.", "A partly filled 5f shell has several states in r²SCAN, and a calculation can end in one that is up to 0.1 eV per atom above the lowest, with another gap and another ranking of the magnetic orders. In our tests, r²SCAN's volumes for metals with moments on uranium ran from 4% too small to 7% too large.", "DFT can miss strong correlation in the 5f bands of uranium, so the real states at the Fermi level may be quite different.", "r²SCAN can give a metal moments that are too large, or that the real one lacks, and can choose the wrong order."], "caution": "Some of these results are doubtful; see the notes after them.", "structure": {"origin_choice": 2, "cell": {"a": 14.106}, "sites": [["U", "8a", 0.125, 0.125, 0.125], ["Ru", "16d", 0.5, 0.5, 0.5], ["Zn", "16c", 0, 0, 0], ["Zn", "48f", 0.4885, 0.125, 0.125], ["Zn", "96g", 0.0593, 0.0593, 0.3255]], "relaxed_in": "r²SCAN", "starting_structure": "a calculated one from the Materials Project"}, "values": {"filled_shells": {"U 6d": {"electrons_per_atom": 4.6, "centre_eV": -2.13, "lower_mark_eV": -6.5, "upper_mark_eV": -0.5}, "U 5f": {"electrons_per_atom": 2.9, "centre_eV": -0.5, "lower_mark_eV": -1.3, "upper_mark_eV": -0.2}, "Ru 4d": {"electrons_per_atom": 8.1, "centre_eV": -2.27, "lower_mark_eV": -5.5, "upper_mark_eV": -1.2}, "Zn 3d": {"electrons_per_atom": 10.0, "centre_eV": -7.35, "lower_mark_eV": -8.0, "upper_mark_eV": -6.8}}, "states_at_the_fermi_level_per_eV_per_atom": 0.3, "mean_states_per_eV_per_atom_in_ranges_from_the_fermi_level": {"−1.5 to 0 eV": 0.43, "−0.3 to 0 eV": 0.36, "0 to 0.3 eV": 0.26, "0 to 1.5 eV": 0.34}, "shares_at_the_fermi_level_percent": {"U 5f": 24, "Ru 4d": 12, "U 6d": 8, "Zn 3d": 2, "the rest": 54}, "states_at_the_fermi_level_per_eV_per_atom_of_its_element": {"U 6d": 0.56, "U 5f": 1.67, "Ru 4d": 0.42, "Zn 3d": 0.006}}, "ground_state": {"method": "r²SCAN", "program": "our DFT code", "energy_above_hull_meV_per_atom": 6, "magnetic_order": "ferromagnetic", "kind_of_order_is_decided_in_this_method": false}, "notes_on_the_results": {"notes": ["Within 1.5 eV of the Fermi level the density of states, per eV and atom and averaged over about 0.1 eV, is highest (0.59) at the lower end of that range. Within 1.5 eV of the Fermi level it is lowest (0.23) at +0.65 eV.", "The rest of the states lies in shells that aren't named, such as most elements' outer s, or in no orbital, as between the atoms. At the Fermi level it is so large that the named shells are a poor description. Most metals' empty p shells aren't projected on, so their neighbours' counts and shares take in part of that weight.", "The remaining notes are on the crystal's structure and ground state.", "The ground state's moments on uranium are the spins alone, without the orbital moments that spin–orbit coupling brings. The real moments on uranium, and their order, may be quite different, and in many such metals they vanish.", "The magnetic order is undecided, since an order that lay near or below parallel spins in rougher runs has no final run on this structure.", "A distortion to a lower symmetry shifts atoms by up to 0.02 Å, which is averaged out in the structure that is given."]}, "run_times": {"this_property": ["Our DFT code, r²SCAN single point with density of states (92 atoms, 4×4×4 k-mesh, 8×8×8 k-mesh for the density of states, spin-polarised): 65 min on 16 vCPUs (Intel Xeon)."]}}